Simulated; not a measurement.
{"formula": "MoPd2Cu", "space_group": "P4/mmm", "property": "plasma frequency and Fermi velocity", "method": {"name": "r²SCAN", "program": "The DFT code and BoltzTraP2 26.3.1", "known_error": "In our tests on 28 metals, its plasma frequencies missed the measured ones by 13% in the median and were mostly too high, most of all in the magnets Fe and FeSn, at 1.7 and 2.6 times the measured."}, "notes": ["BoltzTraP2 interpolated the bands from 819 irreducible k-points. The sums over the Fermi surface are at 300 K, without spin–orbit coupling. The plasma frequency is Drude's, unscreened. All electrons are taken to have one mean free path λ, which isn't calculated. Correlations that make electrons heavier are left out."], "values": {"plasma_frequency_eV": 6.19, "rms_fermi_velocity_1e5_m_per_s": 6.38, "resistivity_times_mean_free_path_1e-16_ohm_m2": 8.75, "lowest_plasma_frequency_eV": 5.65, "highest_plasma_frequency_eV": 6.44, "resistivity_times_mean_free_path_along_best_axis_1e-16_ohm_m2": 8.08, "resistivity_times_mean_free_path_along_worst_axis_1e-16_ohm_m2": 10.5}, "structure": {"cell": {"a": 2.74, "c": 7.506}, "sites": [["Mo", "1a", 0, 0, 0], ["Pd", "2h", 0.5, 0.5, 0.2606], ["Cu", "1b", 0, 0, 0.5]], "relaxed_in": "r²SCAN", "starting_structure": "a calculated one from the Alexandria database"}, "ground_state": {"method": "r²SCAN", "program": "dft", "energy_above_hull_meV_per_atom": 23, "magnetic_order": "none"}, "notes_on_the_results": {"notes": ["The plasma frequency is 6.44 eV in the ab plane and 5.65 along c, with a root mean square of 6.19. On their own k-mesh, these sums have 0.51 states per eV and atom at the Fermi level.", "The resistivity times λ is 8.08 × 10⁻¹⁶ Ω m² in the ab plane and 10.5 along c, with a harmonic mean of 8.75."]}, "run_times": {"this_property": ["r²SCAN single point with band energies, 5 runs (4 atoms, 768 k-points): from 8 s (bands at 140 k-points) to 18 s (bands at 320 k-points) on 4 vCPUs (AMD EPYC), summing to 61 s.", "BoltzTraP2, band interpolation and Boltzmann transport, 3 runs (4 atoms, 7 bands): from 10 s (315 irreducible k-points) to 16 s (140 irreducible k-points) on 4 vCPUs (AMD EPYC), summing to 40 s.", "Together these used 6.7 vCPU-minutes."]}}